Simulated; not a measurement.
{"formula": "HfZr5N5", "space_group": "C2/m", "property": "orbital make-up of the electronic states", "method": {"name": "r²SCAN, with Löwdin's projections of the states", "program": "our DFT code", "known_error": "In our tests on 61 crystals, our DFT code and VASP agreed within 0.05 eV on a centre and 1 point on a share nine times in ten, but another choice of orbitals often changes a share by 10 to 60% of itself, and typically moves a centre by 0.1 eV, or by 0.3 for an early metal's d and 0.7 for a metal's p."}, "notes": ["Our DFT code projects the states on free atoms' orbitals, made orthogonal by Löwdin's method, and our own script averages over energy, so counts and shares are approximate.", "A shell's centre is the mean energy of the middle 80% of its filled states, over all its element's atoms, and its marks are the means around their 10% and 90% points. Its count includes its share of the bonds, so a formally empty shell has one too.", "What a shell has below the lowest energy that is counted, as in the 2s bands of N, O and F, is left out, so its count can be short.", "Energies are from the Fermi level, and states are counted down to −12 eV. A shell may have gaps between its marks, so its centre is a mean and needn't be a level. Weight in a distant band can pull a mark far out, and the centre too.", "Densities of states are of both spins, and are converged to about 5%, except beside narrow peaks and in dips. Those at the Fermi level are averaged over about 0.1 eV, so beside a steep edge they take in its tail.", "The rest of the states lies in shells that aren't named, such as most elements' outer s, or in no orbital, as between the atoms. Most metals' empty p shells aren't projected on, so their neighbours' counts and shares take in part of that weight.", "These states are calculated without spin–orbit coupling, which would split Hf 5d."], "values": {"filled_shells": {"Hf 5d": {"electrons_per_atom": 2.3, "centre_eV": -4.77, "lower_mark_eV": -6.7, "upper_mark_eV": -1.1}, "Zr 4d": {"electrons_per_atom": 2.6, "centre_eV": -3.29, "lower_mark_eV": -6.3, "upper_mark_eV": -0.5}, "N 2p": {"electrons_per_atom": 4.1, "centre_eV": -5.26, "lower_mark_eV": -6.7, "upper_mark_eV": -3.7}}, "states_at_the_fermi_level_per_eV_per_atom": 0.4, "mean_states_per_eV_per_atom_in_ranges_from_the_fermi_level": {"−1.5 to 0 eV": 0.33, "−0.3 to 0 eV": 0.36, "0 to 0.3 eV": 0.39, "0 to 1.5 eV": 0.37}, "shares_at_the_fermi_level_percent": {"Zr 4d": 77, "N 2p": 12, "Hf 5d": 6, "the rest": 6}, "states_at_the_fermi_level_per_eV_per_atom_of_its_element": {"Hf 5d": 0.26, "Zr 4d": 0.68, "N 2p": 0.1}}, "structure": {"cell": {"a": 10.254, "b": 4.591, "c": 6.453, "beta": 108.64}, "sites": [["Hf", "2a", 0, 0, 0], ["Zr", "2c", 0, 0, 0.5], ["Zr", "4i", 0.3255, 0, 0.6671], ["Zr", "4i", 0.3298, 0, 0.1626], ["N", "2b", 0, 0.5, 0], ["N", "4i", 0.1621, 0, 0.3258], ["N", "4i", 0.164, 0, 0.8383]], "relaxed_in": "r²SCAN", "starting_structure": "a calculated one from the Alexandria database"}, "ground_state": {"method": "r²SCAN", "program": "our DFT code", "energy_above_hull_meV_per_atom": 15, "magnetic_order": "none"}, "notes_on_the_results": {"notes": ["Within 1.5 eV of the Fermi level the density of states, per eV and atom and averaged over about 0.1 eV, is highest (0.54) at the upper end of that range. Within 1.5 eV of the Fermi level it is lowest (0.26) at −0.50 eV."]}, "run_times": {"this_property": ["Our DFT code, r²SCAN single point with density of states (11 atoms, 486 k-points, 2,816-point k-mesh for the density of states): 32 s on 16 vCPUs (AMD EPYC)."]}}